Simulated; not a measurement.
{"formula": "Cr4Al13Si4", "space_group": "F-43m", "property": "electric field gradients and quadrupole couplings", "method": {"name": "r²SCAN", "program": "dft", "known_error": "In our tests on 74 crystals, none a known magnet or with a U, 83 quadrupole couplings lay typically 10% from the measured ones, but small ones can be far off, and in four salts with nearly degenerate d orbitals Fe's Mössbauer splittings were mostly 1.6 to 3 times too large."}, "notes": ["The gradients are for atoms at rest. Vzz is the tensor's principal value of largest size. A coupling is the size of eQVzz/h, for the isotope's tabulated quadrupole moment Q (Stone, IAEA, INDC(NDS)-0833, 2021). A site's number counts its element's sites in the structure's order.", "The gradients are those of the magnetic state, whose order, uneven filling of the orbitals or slight distortion can give a site a gradient or an asymmetry that the structure's symmetry forbids. Where it makes a site's atoms differ, the largest is given. An NQR line leaves out the hyperfine field of that order, which would split it.", "The remaining notes are on the crystal's structure and ground state.", "r²SCAN puts the magnetic metals Cr, Fe and Co too low in energy beside many of their compounds, so one that has been made can seem unstable, most of all where that element is among its competing phases.", "r²SCAN can give a metal moments that are too large, or that the real one lacks, and can choose the wrong order."], "caution": "Some of these results are doubtful; see the notes after them.", "values": {"sites": {"Cr": {"Vzz_1e21_V_per_m2": -2.31, "asymmetry": 0.0, "isotope": "53Cr", "quadrupole_coupling_size_MHz": 8.38, "highest_NQR_line_MHz": 4.19}, "Al1": {"Vzz_1e21_V_per_m2": 0.0}, "Al2": {"Vzz_1e21_V_per_m2": -5.04, "asymmetry": 0.13, "Vzz_axis": "along ⟨110⟩ (towards a neighbouring Cr)", "isotope": "27Al", "quadrupole_coupling_size_MHz": 17.9, "highest_NQR_line_MHz": 5.34}, "Al3": {"Vzz_1e21_V_per_m2": 1.72, "asymmetry": 0.22, "Vzz_axis": "along ⟨110⟩", "isotope": "27Al", "quadrupole_coupling_size_MHz": 6.09, "highest_NQR_line_MHz": 1.81}, "Si": {"Vzz_1e21_V_per_m2": -6.47, "asymmetry": 0.0}}}, "structure": {"cell": {"a": 10.839}, "sites": [["Cr", "16e", 0.342, 0.342, 0.342], ["Al", "4a", 0, 0, 0], ["Al", "24f", 0.3095, 0, 0], ["Al", "24g", 0.5584, 0.25, 0.25], ["Si", "16e", 0.1275, 0.1275, 0.1275]], "relaxed_in": "r²SCAN", "starting_structure": "a calculated one from the Materials Project"}, "ground_state": {"method": "r²SCAN", "program": "dft", "energy_above_hull_meV_per_atom": 29, "magnetic_order": "ferromagnetic"}, "notes_on_the_results": {"notes": ["By Löwdin's projections, Al2's p orbital along the axis of Vzz holds 0.82 electrons, and the two across it 0.60 each on average; Al3's p orbital along the axis of Vzz holds 0.64 electrons, and the two across it 0.72 each on average. These counts move charge from anions to cations, so they compare only between sites with like neighbours, and to about 0.03 electron. They can explain a change of tens of percent in a gradient, but no smaller one.", "At Cr and Si, a coarser mesh of k-points may change the gradient by up to a quarter, or by 0.04 × 10²¹ V/m² where it is small."]}, "run_times": {"this_property": ["r²SCAN single point with electric field gradients, 2 runs (21 atoms, spin-polarised): 11 s (7×7×7 k-mesh) and 38 s (9×9×9 k-mesh) on 16 vCPUs (AMD EPYC).", "r²SCAN single point (21 atoms, 7×7×7 k-mesh, spin-polarised): 19 s on 16 vCPUs (AMD EPYC).", "Together these used 18 vCPU-minutes."]}}